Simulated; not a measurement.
{"material": "amorphous Si₅₈Ba₂₆Zr₁₆ oxide", "nominal_atomic_percent": {"Ba": 9.49, "O": 63.5, "Si": 21.17, "Zr": 5.84}, "how_its_cells_were_made": "The learned potential PET-MAD-S 1.6 cooled 6 melts of about 99 atoms (starting temperature 3800 to 4400 K) at 83 to 96 K/ps, with its pressure corrected to DFT's, to 45% of their starting temperature, and then to 300 K in a few ps. VASP, in r²SCAN+rVV10 without spin, then relaxed each glass's atoms and volume at 0 K. Springs kept the hot anions from pairing. So fast a quench leaves more disorder than a real glass has, and the composition may really crystallise or unmix.", "cell": "Number 6 of 6. One cell's values scatter about the glass's.", "atoms_in_the_cell": {"Ba": 9, "O": 63, "Si": 21, "Zr": 6}, "structure": {"method": "A learned potential's quench, last relaxed in r²SCAN+rVV10 by our DFT code.", "cubic_cell_side_angstrom": 11.571, "positions_angstrom": {"Ba": [[3.63, 8.35, 8.26], [9.53, 4.67, 3.93], [3.47, 7.69, 3.32], [9.04, 1.1, 0.65], [6.83, 9.98, 9.51], [11.03, 5.42, 7.99], [10.4, 0.24, 4.33], [7.96, 2.76, 7.55], [1.83, 0.58, 9.9]], "O": [[6.21, 0.64, 8.23], [11.41, 2.18, 10.82], [1.77, 10.22, 7.81], [2.72, 10.91, 3.07], [7.95, 5.75, 11.37], [5.22, 2.26, 6.37], [2.3, 8.48, 10.47], [0.81, 8.13, 6.39], [10.34, 10.31, 9.26], [1.61, 1.41, 1.63], [9.39, 9.14, 1.92], [0.55, 1.47, 5.87], [10.82, 7.0, 0.91], [7.22, 3.26, 10.81], [1.74, 8.17, 1.32], [2.23, 10.67, 0.56], [9.0, 8.52, 10.62], [5.5, 3.09, 8.81], [10.99, 2.31, 2.98], [7.78, 0.76, 5.53], [10.28, 0.96, 7.81], [4.86, 6.5, 1.03], [4.63, 2.82, 3.59], [2.6, 5.86, 11.33], [1.45, 6.14, 4.85], [0.94, 2.54, 8.04], [6.94, 0.28, 11.19], [3.6, 6.75, 6.24], [3.65, 5.17, 4.1], [3.63, 4.3, 1.62], [1.27, 10.4, 5.14], [4.87, 4.57, 10.84], [8.34, 6.94, 2.74], [10.51, 6.41, 5.57], [8.38, 9.82, 4.85], [4.47, 11.0, 10.44], [10.88, 10.24, 6.65], [11.32, 7.68, 9.58], [7.4, 10.66, 2.27], [3.05, 0.88, 5.21], [11.38, 9.45, 11.47], [0.11, 8.11, 3.79], [3.78, 9.88, 5.19], [6.8, 8.27, 1.02], [1.96, 3.28, 3.37], [5.8, 8.81, 3.93], [0.22, 10.84, 2.31], [8.48, 10.61, 7.42], [5.55, 11.47, 3.99], [6.19, 10.18, 6.21], [8.97, 4.48, 9.21], [4.87, 1.98, 11.12], [5.06, 0.19, 1.42], [10.31, 3.3, 6.61], [7.51, 3.6, 4.99], [5.4, 7.93, 10.29], [3.5, 1.47, 8.1], [0.12, 5.02, 10.54], [0.54, 3.85, 1.21], [4.2, 8.91, 0.9], [2.55, 4.2, 6.33], [9.62, 3.79, 0.17], [7.05, 1.59, 2.71]], "Si": [[0.23, 7.2, 5.13], [10.02, 10.93, 7.82], [1.69, 11.4, 1.91], [2.7, 9.11, 0.31], [2.86, 5.56, 5.52], [8.45, 4.38, 10.71], [11.27, 2.13, 7.09], [5.11, 1.72, 7.91], [10.51, 8.96, 10.22], [3.96, 5.29, 0.39], [6.27, 0.19, 2.48], [5.38, 7.89, 0.3], [5.62, 3.21, 10.42], [3.5, 3.83, 3.15], [5.33, 0.4, 11.37], [11.28, 3.67, 11.37], [0.87, 9.75, 6.6], [0.83, 2.7, 2.33], [2.69, 11.02, 4.68], [5.35, 10.08, 4.82], [7.7, 10.79, 5.98]], "Zr": [[6.28, 2.22, 4.59], [0.87, 6.88, 11.18], [11.32, 8.84, 1.94], [8.7, 7.29, 0.73], [2.45, 2.23, 6.55], [7.73, 8.83, 3.13]]}}, "density": {"method": "The volume that VASP's r²SCAN+rVV10 gave after the learned potential's quench.", "known_error": "It was 4% from the measured density (root mean square) in 45 oxide glasses and dense films.", "g_per_cm3": 3.62}, "thermal_conductivity": {"method": "Calculated by the harmonic theory of Allen and Feldman, in r²SCAN+rVV10 without spin, by our plane-wave PAW DFT code. That relaxed the cell's atoms again at its volume, to 0.003 eV/Å, and found its force constants by perturbation theory, at 500 eV and Γ. They were interpolated to 4×4×4 wavevectors, with the long-ranged forces of the Born charges. A mode's diffusivity sums its couplings to the others by the heat flux, and we gave that sum's delta function a Gaussian's standard deviation of 1.3 meV, which is four spacings of the lower half of the modes. The modes have Bose–Einstein statistics, and the structure is frozen at every temperature. Anharmonicity, the long free paths of sound waves, any electrons' heat and a film's interfaces are left out.", "known_error": "It usually reads low, and it failed its check on films. For about 55 bulk oxide glasses at room temperature, it gave a median 0.8 of the measured value, and 0.65 to 1.1 for eight in ten. About a quarter of those were measured as diffusivities, which we multiplied by our own heat capacities. For 19 oxide and nitride films the median was 0.8 too, but that range was 0.5 to 1.6, and it predicted the changes between one laboratory's films no better than assuming none. In–Zn and In–Ga–Zn oxides read 0.45 to 0.75, and no oxide of Hf or Zr could be checked. Other temperatures are nearly unchecked, and the cold values can be much lower still, as Si₃N₄'s was at 100 K.", "at_300_k_w_per_m_k": 0.593, "along_x_y_and_z_at_300_k_w_per_m_k": [0.642, 0.592, 0.546], "by_temperature_w_per_m_k": {"100 K": 0.33, "150 K": 0.433, "200 K": 0.505, "250 K": 0.555, "300 K": 0.593, "400 K": 0.645, "500 K": 0.677, "600 K": 0.698}}, "dielectric_response": {"method": "Perturbation theory in r²SCAN+rVV10 by our DFT code, on a shifted 2×2×2 mesh, with the ions' part from the harmonic modes at Γ. One soft mode can dominate that part in a cell.", "known_error": "These weren't themselves checked against measurements. In 356 oxide cells both constants were a median 2% above those of a method in VASP, whose static constant erred by about 25% against measured oxides. That one was 1.6 to 1.8 times too high for five of nine films with much La or Zr, and only 0.4 to 0.6 of the four highest measured constants, those of Nb₂O₅, SrTa₂O₆, LaLuO₃ and a bismuth borate.", "electronic_dielectric_constant": 2.75, "static_dielectric_constant": 9.37, "mean_born_charges_e": {"Ba": 2.66, "O": -1.88, "Si": 3.22, "Zr": 4.47}}, "run_times": ["r²SCAN+rVV10 relaxation, perturbation theory with a field and Allen–Feldman sums in our DFT code (99 atoms): 550 s on 16 vCPUs (AMD EPYC)."]}